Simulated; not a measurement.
{"material": "SrZrO₃/KTa₀.₅Nb₀.₅O₃ on KTa₀.₅Nb₀.₅O₃(001)", "family": "junctions of perovskite oxides", "design": {"substrate": "KTa0.5Nb0.5O3", "face": "001", "first": "SrZrO3", "second": "KTa0.5Nb0.5O3"}, "junction": "SrZrO₃/KTa₀.₅Nb₀.₅O₃ on KTa₀.₅Nb₀.₅O₃(001)", "structure": "perovskite", "substrate": "KTa₀.₅Nb₀.₅O₃", "face": "(001)", "method": {"program": "dft", "version": "0.2.0 for most permittivities and relaxations of superlattices", "settings": "PAW at 520 eV. Each layer is relaxed in r²SCAN as a strained bulk crystal. Its band edges are those of a dielectric-dependent hybrid, which is PBE0 with its share of exact exchange set once to the inverse of the layer's electronic permittivity in r²SCAN. r²SCAN adds the shifts from a finer k-mesh and from spin–orbit coupling. The potentials at the atoms of an r²SCAN superlattice line up the two layers, whose middles are held while the interfaces relax, and the barriers are the mean of its two interfaces'."}, "check_against_measurements": {"summary": "The barrier for holes was compared with five measured junctions (Schafranek et al., 2011; Treske et al., 2015; Baniecki et al., 2017; Kim et al., 2019; Hoffmann et al., 2026), which are too few for a verdict. Two of the five are photoemission values that their authors think 0.3 and 0.4 eV too small, and two more junctions were left out since laboratories disagree. Its mean error was 0.58 eV in a value, more than the measured values' mean size of 0.34 eV, and 0.43 eV in a change between two junctions, which beats predicting no change (0.73 eV) only through one of the five. Two barriers calculated as 1.1 eV were measured as 0.16 and 0.30 eV, and one calculated as −0.54 eV as 0.15 eV. HSE06, which hadn't been chosen beforehand, did better on the same five, with 0.37 eV in a value and 0.16 eV in a change. The barrier for electrons did worse than predicting no change, with a mean error of 1.2 eV on six junctions, whose values were derived from valence offsets and gaps, or from tunnelling fits that their authors call underestimates (Kim et al., 2017 and 2019; Cho et al., 2021). Alloys and the gaps are unchecked.", "properties": {"barrier for holes": {"bar": "missed, with too few cases, an error in a change of 0.43 eV, against a bar of 0.35 and 0.73 for predicting no change, and an error in a value of 0.58 eV, against a bar of 0.17", "least_change_taken_as_resolved": "0.75 eV"}}, "failed": {"barrier for electrons": "an error in a change of 0.83 eV, against a bar of 0.13 and 0.27 for predicting no change"}}, "warnings": "An alloy is one small ordered cell, the interfaces are undoped, and the atoms don't vibrate. Whether a layer could be grown, or would relax its strain, separate or take another structure, is untested. Each bulk layer keeps a centre of inversion, so a ferroelectric is calculated unpolarised. The superlattice's free planes can polarise. In five junctions with a titanate, barring their moves in the plane changed the r²SCAN line-up by up to 0.05 eV. Relaxed in the DFT code's r²SCAN, eleven alloys' lattice constants lay from 0.1% below to 0.8% above the interpolated ones, so an alloy's strains can be out by that much. Two B cations in equal amounts are in rock-salt order, whose gap may be far from a random alloy's. The layers share an AO plane at one interface and a BO₂ plane at the other, and the barriers are the mean of the two. Those planes leave no charge even where the cations' valences differ, so any electron gas is left out.", "definitions": "The barrier for electrons is the second layer's conduction edge less the first's, and that for holes is the first's valence edge less the second's. Of the four methods, the last is the result, and the only one that the check against measurements speaks of. The substrate only sets the lattice in the plane. Strain is positive under tension, against a lattice that in an alloy is interpolated linearly between calculated ones.", "barriers_from_the_first_layer_into_the_second_eV": {"r²SCAN": {"electrons": -2.028, "holes": -0.024}, "HSE06": {"electrons": -2.097, "holes": -0.091}, "dielectric-dependent hybrid": {"electrons": -2.217, "holes": -0.354}, "that hybrid with spin–orbit coupling": {"electrons": -2.278, "holes": -0.333}}, "calculated_alignment": "straddling (type I)", "layers": [{"material": "SrZrO₃", "is_an_ordered_model_of_an_alloy": false, "strains_along_the_cell_vectors_in_the_plane_percent": [-2.84, -2.84], "principal_strains_in_the_plane_percent": [-2.84, -2.84], "strain_along_the_growth_percent": 2.87, "mean_bonds_A": {"Zr–O": 2.081}, "mean_B_O_B_angles_degrees": {"in the plane": 150.9, "across the plane": 174.7}, "electronic_permittivity_r2scan": 4.27, "share_of_exact_exchange": 0.234, "orbitals_of_the_edges_r2scan": {"valence": {"O 2p": 0.988, "Zr 4p": 0.011}, "conduction": {"O 2p": 0.036, "Zr 4d": 0.96}}, "gap_eV": {"r²SCAN": 4.296, "HSE06": 5.347, "dielectric-dependent hybrid": 5.943, "that hybrid with spin–orbit coupling": 5.9}, "structure_before_relaxing_A": {"symbols": ["O", "O", "O", "O", "O", "O", "O", "O", "O", "O", "O", "O", "Zr", "Zr", "Zr", "Zr", "Sr", "Sr", "Sr", "Sr"], "cell": [[5.647, 0.0, 0.0], [0.0, 5.647, 0.0], [0.0, 0.0, 8.363278]], "positions": [[1.270575, 1.552925, -0.209067], [4.094075, 1.270575, 0.209067], [1.552925, 4.376425, -0.209067], [4.376425, 4.094075, 0.209067], [0.28237, 0.0, 2.090819], [2.54113, 2.8235, 2.090819], [1.552925, 1.270575, 4.390706], [4.376425, 1.552925, 3.972572], [1.270575, 4.094075, 4.390706], [4.094075, 4.376425, 3.972572], [-0.28237, 0.0, 6.272458], [3.10587, 2.8235, 6.272458], [0.0, 0.0, 0.0], [2.8235, 2.8235, 0.0], [0.0, 0.0, 4.181639], [2.8235, 2.8235, 4.181639], [2.8235, 0.0, 2.090819], [0.0, 2.8235, 2.090819], [2.8235, 0.0, 6.272458], [0.0, 2.8235, 6.272458]]}, "structure_after_relaxing_A": {"symbols": ["O", "O", "O", "O", "O", "O", "O", "O", "O", "O", "O", "O", "Zr", "Zr", "Zr", "Zr", "Sr", "Sr", "Sr", "Sr"], "cell": [[5.647, 0.0, 0.0], [0.0, 5.647, 0.0], [0.0, -0.01609, 8.455836]], "positions": [[1.047763, 1.75969, 8.395483], [3.871263, 1.04772, 0.060353], [1.775737, 4.58319, 8.395483], [4.599237, 3.87122, 0.060353], [0.097029, -0.004023, 2.113959], [2.726471, 2.819477, 2.113959], [1.775737, 1.039675, 4.288271], [4.599237, 1.767735, 4.167565], [1.047763, 3.863175, 4.288271], [3.871263, 4.591235, 4.167565], [5.549971, -0.012068, 6.341877], [2.920529, 2.811432, 6.341877], [-0.0, -0.0, -0.0], [2.8235, 2.8235, 0.0], [0.0, -0.008045, 4.227918], [2.8235, 2.815455, 4.227918], [2.801564, -0.004023, 2.113959], [0.021936, 2.819477, 2.113959], [2.845436, -0.012068, 6.341877], [-0.021936, 2.811432, 6.341877]]}}, {"material": "KTa₀.₅Nb₀.₅O₃", "is_an_ordered_model_of_an_alloy": true, "strains_along_the_cell_vectors_in_the_plane_percent": [0.0, 0.0], "principal_strains_in_the_plane_percent": [0.0, 0.0], "strain_along_the_growth_percent": 0.01, "mean_bonds_A": {"Ta–O": 1.995, "Nb–O": 1.998}, "mean_B_O_B_angles_degrees": {"in the plane": 180.0, "across the plane": 180.0}, "electronic_permittivity_r2scan": 5.31, "share_of_exact_exchange": 0.188, "orbitals_of_the_edges_r2scan": {"valence": {"O 2p": 1.0}, "conduction": {"Ta 5d": 0.425, "Nb 4d": 0.57}}, "gap_eV": {"r²SCAN": 2.243, "HSE06": 3.16, "dielectric-dependent hybrid": 3.372, "that hybrid with spin–orbit coupling": 3.288}, "structure_before_relaxing_A": {"symbols": ["O", "O", "O", "O", "O", "O", "O", "O", "O", "O", "O", "O", "Ta", "Nb", "Nb", "Ta", "K", "K", "K", "K"], "cell": [[5.647, 0.0, 0.0], [0.0, 5.647, 0.0], [0.0, 0.0, 7.986]], "positions": [[1.270575, 1.552925, -0.199652], [4.094075, 1.270575, 0.199652], [1.552925, 4.376425, -0.199652], [4.376425, 4.094075, 0.199652], [0.282348, 0.0, 1.9965], [2.541152, 2.8235, 1.9965], [1.270575, 1.552925, 4.192652], [4.094075, 1.270575, 3.793348], [1.552925, 4.376425, 4.192652], [4.376425, 4.094075, 3.793348], [-0.282348, 0.0, 5.9895], [3.105848, 2.8235, 5.9895], [0.0, 0.0, 0.0], [2.8235, 2.8235, 0.0], [0.0, 0.0, 3.993], [2.8235, 2.8235, 3.993], [2.8235, 0.0, 1.9965], [0.0, 2.8235, 1.9965], [2.8235, 0.0, 5.9895], [0.0, 2.8235, 5.9895]]}, "structure_after_relaxing_A": {"symbols": ["O", "O", "O", "O", "O", "O", "O", "O", "O", "O", "O", "O", "Ta", "Nb", "Nb", "Ta", "K", "K", "K", "K"], "cell": [[5.647, 0.0, 0.0], [0.0, 5.647, 0.0], [-1.2e-05, 0.0, 7.986688]], "positions": [[1.410686, 1.41068, 7.986682], [4.236313, 1.410696, -1e-06], [1.410675, 4.236304, 7.986689], [4.236302, 4.23632, 6e-06], [-4e-06, 1e-05, 1.995124], [2.823498, 2.82351, 1.99822], [1.412807, 1.412804, 3.993343], [4.234192, 1.41282, 3.993338], [1.412796, 4.23418, 3.99335], [4.234181, 4.234196, 3.993345], [5.646992, -1e-05, 5.991564], [2.823489, 2.82349, 5.988467], [-0.0, -0.0, -0.0], [2.8235, 2.8235, 0.0], [-6e-06, -0.0, 3.993344], [2.823494, 2.8235, 3.993344], [2.823507, 3e-06, 1.99668], [-1.3e-05, 2.823503, 1.996664], [2.823481, -3e-06, 5.990008], [1e-06, 2.823497, 5.990024]]}}], "superlattice": {"thicknesses_A": {"KTa₀.₅Nb₀.₅O₃": 22.0, "SrZrO₃": 27.5}, "atoms_held": [1, 3, 6, 8, 11, 14, 17, 20, 23, 26, 29, 31, 34, 36, 39, 42, 45, 48, 51, 53, 56, 59, 63, 66, 70, 73, 76, 79, 82, 85, 89, 92, 95, 98, 102, 105, 108, 111, 115, 118], "structure_before_relaxing_A": {"symbols": ["O", "O", "O", "O", "O", "O", "O", "O", "O", "O", "O", "O", "O", "O", "O", "O", "O", "O", "O", "O", "O", "O", "O", "O", "O", "O", "O", "O", "O", "O", "O", "O", "O", "Ta", "Ta", "Ta", "Nb", "Nb", "Nb", "Nb", "Nb", "Ta", "Ta", "Ta", "K", "K", "K", "K", "K", "K", "K", "K", "K", "K", "K", "O", "O", "O", "O", "O", "O", "O", "O", "O", "O", "O", "O", "O", "O", "O", "O", "O", "O", "O", "O", "O", "O", "O", "O", "O", "O", "O", "O", "O", "O", "O", "O", "O", "O", "O", "O", "O", "O", "O", "Zr", "Zr", "Zr", "Zr", "Zr", "Zr", "Zr", "Zr", "Zr", "Zr", "Zr", "Zr", "Zr", "Sr", "Sr", "Sr", "Sr", "Sr", "Sr", "Sr", "Sr", "Sr", "Sr", "Sr", "Sr", "Sr"], "cell": [[5.647, 0.0, 0.0], [0.0, 5.647, 0.0], [-3.3e-05, -0.052292, 49.444859]], "positions": [[1.410665, 1.358387, 49.444853], [1.410686, 1.41068, 7.986682], [1.410674, 1.41068, 15.97337], [4.236301, 1.410696, 7.986687], [4.236289, 1.410696, 15.973375], [1.410687, 4.236304, 1e-06], [1.410675, 4.236304, 7.986689], [1.410663, 4.236304, 15.973377], [4.23629, 4.23632, 7.986694], [4.236278, 4.23632, 15.973382], [5.646996, 1e-05, 1.995124], [5.646984, 1e-05, 9.981812], [5.646972, 1e-05, 17.9685], [2.823498, 2.82351, 1.99822], [2.823486, 2.82351, 9.984908], [2.823474, 2.82351, 17.971596], [1.412807, 1.412804, 3.993343], [1.412795, 1.412804, 11.980031], [1.412783, 1.412804, 19.966719], [4.234192, 1.41282, 3.993338], [4.23418, 1.41282, 11.980026], [4.234168, 1.41282, 19.966714], [1.412796, 4.23418, 3.99335], [1.412784, 4.23418, 11.980038], [1.412772, 4.23418, 19.966726], [4.234181, 4.234196, 3.993345], [4.234169, 4.234196, 11.980033], [4.234157, 4.234196, 19.966721], [5.646992, -1e-05, 5.991564], [5.64698, -1e-05, 13.978252], [2.823489, 2.82349, 5.988467], [2.823477, 2.82349, 13.975155], [2.823465, 2.82349, 21.961843], [0.0, -0.0, 0.0], [5.646988, -0.0, 7.986688], [5.646976, -0.0, 15.973376], [2.823488, 2.8235, 7.986688], [2.823476, 2.8235, 15.973376], [5.646994, -0.0, 3.993344], [5.646982, -0.0, 11.980032], [5.64697, -0.0, 19.96672], [2.823494, 2.8235, 3.993344], [2.823482, 2.8235, 11.980032], [2.82347, 2.8235, 19.96672], [2.823507, 3e-06, 1.99668], [2.823495, 3e-06, 9.983368], [2.823483, 3e-06, 17.970056], [5.646987, 2.823503, 1.996664], [5.646975, 2.823503, 9.983352], [5.646963, 2.823503, 17.97004], [2.823481, -3e-06, 5.990008], [2.823469, -3e-06, 13.976696], [1e-06, 2.823497, 5.990024], [5.646989, 2.823497, 13.976712], [5.646977, 2.823497, 21.9634], [1.04773, 1.771758, 24.016998], [1.04773, 1.755668, 32.472834], [1.04773, 1.739578, 40.92867], [3.87123, 1.043698, 24.137704], [3.87123, 1.027608, 32.59354], [3.87123, 1.011518, 41.049376], [3.871263, 1.04772, 0.060353], [1.775704, 4.595258, 24.016998], [1.775704, 4.579168, 32.472834], [1.775704, 4.563078, 40.92867], [4.599204, 3.867198, 24.137704], [4.599204, 3.851108, 32.59354], [4.599204, 3.835018, 41.049376], [4.599237, 3.87122, 0.060353], [0.096996, -0.008045, 26.19131], [0.096996, -0.024135, 34.647146], [0.096996, -0.040225, 43.102982], [2.726438, 2.815455, 26.19131], [2.726438, 2.799365, 34.647146], [2.726438, 2.783275, 43.102982], [1.775704, 1.035653, 28.365622], [1.775704, 1.019563, 36.821458], [1.775704, 1.003473, 45.277294], [4.599204, 1.763713, 28.244916], [4.599204, 1.747623, 36.700752], [4.599204, 1.731533, 45.156588], [1.04773, 3.859153, 28.365622], [1.04773, 3.843063, 36.821458], [1.04773, 3.826973, 45.277294], [3.87123, 4.587213, 28.244916], [3.87123, 4.571123, 36.700752], [3.87123, 4.555033, 45.156588], [5.549938, -0.0, 21.963392], [5.549938, -0.01609, 30.419228], [5.549938, -0.03218, 38.875064], [5.549938, -0.04827, 47.3309], [2.920496, 2.80741, 30.419228], [2.920496, 2.79132, 38.875064], [2.920496, 2.77523, 47.3309], [5.646967, -0.004022, 24.077351], [5.646967, -0.020112, 32.533187], [5.646967, -0.036202, 40.989023], [2.823467, 2.819478, 24.077351], [2.823467, 2.803388, 32.533187], [2.823467, 2.787298, 40.989023], [2.8235, 2.8235, -0.0], [5.646967, -0.012067, 28.305269], [5.646967, -0.028157, 36.761105], [5.646967, -0.044247, 45.216941], [2.823467, 2.811433, 28.305269], [2.823467, 2.795343, 36.761105], [2.823467, 2.779253, 45.216941], [2.801531, -0.008045, 26.19131], [2.801531, -0.024135, 34.647146], [2.801531, -0.040225, 43.102982], [0.021903, 2.815455, 26.19131], [0.021903, 2.799365, 34.647146], [0.021903, 2.783275, 43.102982], [2.845403, -0.0, 21.963392], [2.845403, -0.01609, 30.419228], [2.845403, -0.03218, 38.875064], [2.845403, -0.04827, 47.3309], [5.625031, 2.80741, 30.419228], [5.625031, 2.79132, 38.875064], [5.625031, 2.77523, 47.3309]]}, "structure_after_relaxing_A": {"symbols": ["O", "O", "O", "O", "O", "O", "O", "O", "O", "O", "O", "O", "O", "O", "O", "O", "O", "O", "O", "O", "O", "O", "O", "O", "O", "O", "O", "O", "O", "O", "O", "O", "O", "Ta", "Ta", "Ta", "Nb", "Nb", "Nb", "Nb", "Nb", "Ta", "Ta", "Ta", "K", "K", "K", "K", "K", "K", "K", "K", "K", "K", "K", "O", "O", "O", "O", "O", "O", "O", "O", "O", "O", "O", "O", "O", "O", "O", "O", "O", "O", "O", "O", "O", "O", "O", "O", "O", "O", "O", "O", "O", "O", "O", "O", "O", "O", "O", "O", "O", "O", "O", "Zr", "Zr", "Zr", "Zr", "Zr", "Zr", "Zr", "Zr", "Zr", "Zr", "Zr", "Zr", "Zr", "Sr", "Sr", "Sr", "Sr", "Sr", "Sr", "Sr", "Sr", "Sr", "Sr", "Sr", "Sr", "Sr"], "cell": [[5.647, 0.0, 0.0], [0.0, 5.647, 0.0], [-3.3e-05, -0.052292, 49.444859]], "positions": [[1.20126, 1.492095, 49.244835], [1.410686, 1.41068, 7.986682], [1.409842, 1.411007, 15.97182], [4.236301, 1.410696, 7.986687], [4.236134, 1.41048, 15.973417], [1.540357, 4.444487, -0.206535], [1.410675, 4.236304, 7.986689], [1.41082, 4.235764, 15.969879], [4.23629, 4.23632, 7.986694], [4.236831, 4.234647, 15.973426], [5.661176, 0.001049, 1.944831], [5.646984, 1e-05, 9.981812], [5.650297, -0.002789, 17.963111], [2.81243, 2.827557, 2.042847], [2.823486, 2.82351, 9.984908], [2.81807, 2.82356, 17.966894], [1.411085, 1.407374, 3.998448], [1.412795, 1.412804, 11.980031], [1.448968, 1.375422, 19.997987], [4.24303, 1.412953, 3.989464], [4.23418, 1.41282, 11.980026], [4.230529, 1.410195, 19.969565], [1.40532, 4.238983, 3.998672], [1.412784, 4.23418, 11.980038], [1.416024, 4.236476, 19.989621], [4.237172, 4.245099, 3.989705], [4.234169, 4.234196, 11.980033], [4.194249, 4.270013, 19.987354], [5.644516, 0.000796, 5.985494], [5.64698, -1e-05, 13.978252], [2.826057, 2.825359, 6.000196], [2.823477, 2.82349, 13.975155], [2.837651, 2.811525, 21.921404], [-0.006684, 0.003797, -0.034204], [5.646988, 0.0, 7.986688], [5.648149, -2.5e-05, 15.971873], [2.823488, 2.8235, 7.986688], [2.824033, 2.823675, 15.969912], [5.64322, -0.001927, 4.002181], [5.646982, 0.0, 11.980032], [5.655796, 0.002845, 19.978438], [2.817801, 2.821501, 3.982659], [2.823482, 2.8235, 11.980032], [2.834003, 2.82616, 19.973895], [2.821819, 8e-06, 2.003558], [2.823495, 3e-06, 9.983368], [2.825512, 0.00014, 17.944492], [5.642997, 2.824115, 2.003303], [5.646975, 2.823503, 9.983352], [5.64904, 2.823445, 17.961432], [2.823047, -0.000956, 5.992905], [2.823469, -3e-06, 13.976696], [-0.001635, 2.823495, 5.993016], [5.646989, 2.823497, 13.976712], [5.651496, 2.827921, 22.022222], [1.102547, 1.716616, 24.200896], [1.04773, 1.755668, 32.472834], [1.04925, 1.737968, 40.934449], [3.888214, 1.058572, 24.036454], [3.87123, 1.027608, 32.59354], [3.869683, 1.009668, 41.042264], [4.094283, 1.197623, -0.152639], [1.764805, 4.584815, 23.984954], [1.775704, 4.579168, 32.472834], [1.774804, 4.562472, 40.932945], [4.535738, 3.931193, 24.252567], [4.599204, 3.851108, 32.59354], [4.602306, 3.832714, 41.04054], [4.447875, 4.097725, -0.158593], [0.065163, -0.016691, 26.203935], [0.096996, -0.024135, 34.647146], [0.075248, -0.039514, 43.103525], [2.768168, 2.81468, 26.202656], [2.726438, 2.799365, 34.647146], [2.745661, 2.791276, 43.095574], [1.778362, 1.037368, 28.350493], [1.775704, 1.019563, 36.821458], [1.779684, 0.997151, 45.247229], [4.605062, 1.767165, 28.276142], [4.599204, 1.747623, 36.700752], [4.601079, 1.731996, 45.171079], [1.052899, 3.862379, 28.370647], [1.04773, 3.843063, 36.821458], [1.040211, 3.823017, 45.2525], [3.869802, 4.593312, 28.256288], [3.87123, 4.571123, 36.700752], [3.870063, 4.558353, 45.17562], [5.623239, -0.001656, 21.915924], [5.559286, -0.019508, 30.424147], [5.549938, -0.03218, 38.875064], [5.598095, -0.040043, 47.339129], [2.913901, 2.805565, 30.423875], [2.920496, 2.79132, 38.875064], [2.874463, 2.775643, 47.299722], [5.652979, -0.0036, 24.112632], [5.646967, -0.020112, 32.533187], [5.645807, -0.03645, 40.986762], [2.822588, 2.820679, 24.104543], [2.823467, 2.803388, 32.533187], [2.825477, 2.78737, 40.984225], [2.820567, 2.828319, -0.04659], [5.648013, -0.010203, 28.314175], [5.646967, -0.028157, 36.761105], [5.64807, -0.043157, 45.2141], [2.828343, 2.813897, 28.311696], [2.823467, 2.795343, 36.761105], [2.820642, 2.780245, 45.205232], [2.815502, -0.002738, 26.163191], [2.801531, -0.024135, 34.647146], [2.806531, -0.04434, 43.098827], [0.016882, 2.823983, 26.223256], [0.021903, 2.799365, 34.647146], [0.017023, 2.779436, 43.098452], [2.834982, 0.007705, 21.982791], [2.843158, -0.012397, 30.416558], [2.845403, -0.03218, 38.875064], [2.829168, -0.049135, 47.32448], [5.628453, 2.812287, 30.425324], [5.625031, 2.79132, 38.875064], [5.633347, 2.774349, 47.325461]]}}, "run_times": ["r²SCAN relaxation of a strained layer in the DFT code, 4 runs (20 atoms): 31 to 102 s each on 16 vCPUs (AMD EPYC, Intel Xeon).", "r²SCAN bands and permittivity of a strained layer in the DFT code, 2 runs (20 atoms): 55 to 158 s each on 16 vCPUs (AMD EPYC, Intel Xeon).", "r²SCAN, HSE06, dielectric-dependent hybrid and spin–orbit levels of a strained layer in the DFT code, 2 runs (20 atoms): 58 to 200 s each on 16 vCPUs (AMD EPYC, Intel Xeon).", "r²SCAN relaxation of the superlattice (120 atoms): 251 s on 16 vCPUs (Intel Xeon)."]}